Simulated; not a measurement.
{"formula": "HgIn2S4", "space_group": "Fd-3m", "property": "relaxed structure and ground state", "method": {"name": "r²SCANh", "program": "dft", "in_general": "The crystal is relaxed with density functional theory in a plane-wave PAW code, using r²SCANh, a hybrid of r²SCAN with a tenth of exact exchange, with spin. DFT starts from a learned potential's guess (PET-MAD or PET-OMat) where that lies near the starting structure, and from the starting structure too where the guess goes far. A few collinear magnetic orders are tried wherever a moment survives, and the relaxation keeps the starting symmetry unless such an order lowers it. All this is at 0 K, for perfectly ordered crystals, without zero-point energy, spin–orbit coupling, a Hubbard U or long-range dispersion forces. Here r²SCAN relaxes each crystal first and searches its magnetic orders. r²SCANh then relaxes it again on a coarser k-mesh, and its energy is corrected to the usual mesh by the change that r²SCAN shows between the two. That leaves an error of about 2 meV per atom in an insulator, and up to 20 in a metal. Where both functionals give a crystal no moments and a gap of over 0.15 eV, and r²SCAN shows that the coarser mesh displaces its structure, that is corrected in the same way."}, "structure": {"origin_choice": 2, "cell": {"a": 10.91}, "sites": [["Hg", "8a", 0.125, 0.125, 0.125], ["In", "16d", 0.5, 0.5, 0.5], ["S", "32e", 0.26, 0.26, 0.26]], "relaxed_in": "r²SCANh", "starting_structure": "a measured one from the Crystallography Open Database", "before_relaxation": {"space_group": "Fd-3m", "origin_choice": 2, "cell": {"a": 10.812}, "sites": [["Hg", "8a", 0.125, 0.125, 0.125], ["In", "16d", 0.5, 0.5, 0.5], ["S", "32e", 0.263, 0.263, 0.263]]}}, "values": {"volume_Å3_per_atom": 23.19, "density_g_per_cm3": 5.71, "formation_energy_eV_per_atom": -0.67, "band_gap_eV": 1.53, "least_direct_gap_eV": 1.8, "magnetic_order": "none"}, "measured": ["Measured at an unlisted temperature: a = 10.812 Å (Hahn and Klingler, Zeitschrift für anorganische und allgemeine Chemie, 1950; COD 9012324). The relaxed volume is 2.7% larger. In the measured cell, the relaxed fractional coordinates put every atom within 0.06 Å of its measured place."], "notes_on_the_results": {"notes": ["Relaxed HgIn₂S₄: space group Fd-3m, 14 atoms in the primitive cell, 23.19 Å³ per atom, 5.71 g/cm³", "Neighbours: Hg has 4 S at 2.55 Å [HgS₄ tetrahedron]. In has 6 S at 2.62 Å [InS₆ octahedron, angles 85 to 95°]. S has 1 Hg at 2.55 Å and 3 In at 2.62 Å. The shortest In–In distance is 3.86 Å.", "Formation energy: −0.670 eV per atom, from bcc Hg (space group Im-3m; r²SCANh puts this form 12 meV per atom lower than α-Hg), tetragonal In (space group I4/mmm) and orthorhombic S₈ (space group Fddd).", "Magnetism: no moments.", "r²SCAN had relaxed the crystal to 23.40 Å³ per atom.", "Band gap (r²SCANh): 1.53 eV, indirect, from a point near k = (0.56, 0.56, 0) to Γ. The least direct gap is 1.80 eV, at Γ. On this structure r²SCAN's gap is 0.98 eV, and its least direct gap is 1.25 eV. Here k is in the reciprocal axes of the conventional cell."]}, "run_times": {"this_calculation": ["r²SCAN single point, 5 runs (14 atoms): from 7 s (3×3×3 k-mesh) to 11 s (128 k-points) on 4 vCPUs (Intel Xeon), summing to 47 s.", "r²SCAN relaxation (14 atoms, 4×4×4 k-mesh, 4 steps): 13 s on 4 vCPUs (Intel Xeon).", "r²SCANh relaxation (14 atoms, 3×3×3 k-mesh, 4 steps): 33 s on 16 vCPUs (Intel Xeon).", "r²SCAN single point with band energies, 2 runs (14 atoms, 4×4×4 k-mesh): 14 s (bands at 9 k-points) and 16 s (bands at 33 k-points) on 4 vCPUs (Intel Xeon).", "r²SCANh single point (14 atoms, 4×4×4 k-mesh): 24 s on 16 vCPUs (Intel Xeon).", "r²SCANh single point with band energies (14 atoms, 4×4×4 k-mesh, bands at 1 k-point): 41 s on 16 vCPUs (Intel Xeon).", "Together these used 32 vCPU-minutes."]}}